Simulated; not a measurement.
{"subject": "A step of wet etching: the Ge–Ge bond of GeH₂(GeH₃)–GeH₃, attacked in water by HF, with no further water molecules", "context": "The cluster is a free molecule that stands for one site of germanium, with no lattice to hold it. The etchant is met in dilute HF. Clusters and etchants are crossed systematically, so this needn't be a workable etch, and one step's rate isn't a film's etch rate.", "cluster_smiles": "[GeH3][GeH2:1][GeH3:2]", "etchant_smiles": "[FH:3]", "numbered_atoms": "1 is the centre, 2 leaves it, and 3 or an atom like it attacks. Protons on N, O, S and halogens are free to move, so the names are of the starting forms.", "total_charge": 0, "method": {"search": "A learned potential (OrbMol-v2), with a correction for the solvent that we fitted to DFT, searched at random for the complexes, intermediates and saddles, with protons passing directly or by way of the other molecules. It kept only paths on which the named etchant breaks the named bond, though a water may bind the centre too, and which leave the cluster's other bonds whole. So an attack by another of the molecules, on another bond or on a capping group may be faster. Most of that search ran on a quicker network that we taught to copy the potential, which then refined the lowest. All structures are closed shells, so no path by way of radicals, or of the solid's own electrons and holes, was searched.", "structures_and_vibrations": "B3LYP-D4 in PySCF, in a C-PCM continuum of water with SMD's radii (but at least 2 Å for metals), then converged the lowest candidates, followed each saddle downhill to both its ends by relaxations in short steps, and gave the vibrations, by differences of its forces. Its basis is def2-SVP on H to F, and def2-TZVP on heavier atoms without the main groups' f functions, with diffuse functions on N, chalcogens and halogens. Every structure, vibration and energy here is from DFT or beyond. ", "energies": "Final energies are single points by PySCF, in the def2-TZVPD basis with density fitting, in SMD's continuum of water at 25 °C, with SMD18's radii for Br and I and at least 2 Å for each metal. Elements past Kr have def2's scalar-relativistic core potentials, and there is no other relativity, no spin–orbit coupling and no counterpoise correction. The second continuum is C-PCM, with 1.2 times the van der Waals radii (1.32 Å for H, and at least 2.4 Å for metals) and no surface tensions. The values in a vacuum are on the same structures. There most ions with two or more negative charges don't bind their last electrons, which only the basis holds in. CCSD(T) is a composite estimate of its basis limit in a vacuum, with ωB97M-V's solvation energy added: Hartree–Fock in quadruple zeta, MP2's correlation extrapolated from triple and quadruple zeta (both by PySCF), and Psi4's DLPNO-CCSD(T) less its local MP2 in triple zeta, with its normal cut-offs, but for a tight one on pairs and looser ones on triples. The bases are jun-cc-pV(n+d)Z for H, B to F and Al to Cl, cc-pwCVnZ for the d block, and aug-cc-pwCVnZ less its highest diffuse shell for the heavier p block, with core potentials from Cu on. The d block's outer cores and the heavier p block's d shells are correlated, and other cores are frozen. On 14 small reactions of ours, the local approximation was 0.014 eV (0.6% of their mean size) from canonical CCSD(T) on average, and at most 0.04 eV (3%), and bound every complex a little too weakly.", "charges_and_bond_orders": "Charges, Wiberg's bond orders (both in intrinsic atomic orbitals) and frontier levels are ωB97M-V's in SMD. Atoms are numbered by their lines in that point's own structure, and angles are in degrees.", "free_energies": "A free energy adds to each method's energy the zero-point and thermal terms of a rigid rotor and harmonic oscillator, with Grimme's free-rotor entropy for soft modes, at 1 mol/L. Each state is the lowest arrangement that was found for it, with no symmetry number or entropy of conformers, so values are for one bond. Changes of conformer and of hydrogen bonds, the moves of protons away from an intermediate's centre or within the reactants' and products' complexes, and a metal's uptake of water are all taken to be fast.", "barriers_and_rates": "The barrier is the largest rise in free energy along the path, from the separate reactants, their complex, or any intermediate that is reached before that rise's top. B3LYP-D4, with estimated thermal terms, judges which minima off the path are so reached. But where such a minimum seemed deep enough to raise the barrier, and its way in lay within about 30 kJ/mol of that top, ωB97M-V at 25 °C settles it for all methods. Every method's barrier is along the path that is lowest by ωB97M-V, which needn't be its own lowest. Rates are Eyring's, with no tunnelling or recrossing. The continuum is that of pure water at 25 °C at every temperature, which is a rough stand-in for a hot or concentrated bath, and its own entropy is counted in the energy. Bringing molecules together costs a gas's entropy here, so a barrier from the separate reactants probably grows too fast with temperature, by roughly 15 kJ/mol in 100 K, and these rates give no reliable activation energy."}, "known_errors": "These calculations missed their check against measurements, in every method. On 31 measured rates of molecules in water, ωB97M-V's barriers are 13 kJ/mol (17%) off on average, which is over a hundredfold in rate. It orders 49 of 53 clearly different pairs of molecules' rates rightly, but its differences are about as far off as the measured ones are large. Against 19 etch rates of Si, Ge and their compounds, each taken as one site's barrier, it's 27 kJ/mol (30%) off, and orders only 16 of 21 clear pairs rightly, so it doesn't predict selectivities. Its 22 activation energies are 30 kJ/mol (51%) too low on average. No molecule tested an oxidation, fluoride's attack on Si, or any bond of Si or Ge but Si–O, and nothing tested HfO₂, ZrO₂, a low-k film or any III–V compound but AlN. For bonds of Ge, ωB97M-V rightly makes SiGe slower than Si in TMAH, but with a barrier 40 kJ/mol (46%) too high. That of Ge in H₂O₂ is 57 (83%) too high, which wrongly makes it slower than Si there, though it really etches far faster. In our own tests, three new searches in place of the one, with an earlier and less thorough way of following them up, moved 102 barriers by 4 kJ/mol (6%) on average, 13 of them by over 10, and by at most 26. Converging and vibrating the structures again in a triple-zeta basis on every atom moved 21 smaller cases' barriers by 1.2 kJ/mol (1.4%) on average, and by at most 4. The forces leave out the grid's response. Adding it, on a finer grid, moved 34 structures' free energies by 0.3 kJ/mol on average (0.4% of a typical barrier), and by at most 3.", "separate_reactants": {"about": "The zero of every level is the cluster alone at 1 mol/L, and the etchant together with its waters at 1 mol/L, each in the continuum.", "cluster": {"centre": "Ge2", "centre's_charge": 0.15, "centre's_neighbours": [{"atoms": "Ge2–Ge3", "group": "GeH₃, which leaves", "length_ang": 2.437, "bond_order": 0.99, "charge": 0.28}, {"atoms": "Ge2–Ge1", "group": "GeH₃", "length_ang": 2.437, "bond_order": 0.99, "charge": 0.28, "angle_from_the_leaving_atom": 111}, {"atoms": "Ge2–H7", "group": "H", "length_ang": 1.546, "bond_order": 0.97, "charge": -0.08, "angle_from_the_leaving_atom": 110}, {"atoms": "Ge2–H8", "group": "H", "length_ang": 1.546, "bond_order": 0.97, "charge": -0.08, "angle_from_the_leaving_atom": 110}], "highest_filled_eV": -9.348, "lowest_empty_eV": 1.337}, "etchant_with_its_waters": {"molecules": "HF", "highest_filled_eV": -14.328}}, "mechanism": "direct: no adduct of the new group was found to lie on the path", "lowest_path_found": [{"point": "the reactants' complex", "molecules": "Ge₃H₈ + HF", "free_energy_at_25_C_kJ_per_mol": {"ωB97M-V": 21.6, "PBE0-D3(BJ)": 19.4, "r²SCAN-D4": 20.1, "LC-ωPBE-D3(BJ)": 22.4, "CCSD(T)": 22.4, "ωB97M-V in C-PCM": 29.7}, "energy_without_thermal_terms_by_ωB97M-V_kJ_per_mol": -8.5, "centre": "Ge2", "centre's_charge": 0.16, "centre's_neighbours": [{"atoms": "Ge2–Ge3", "group": "GeH₃, which leaves", "length_ang": 2.436, "bond_order": 0.99, "charge": 0.28}, {"atoms": "Ge2–Ge1", "group": "GeH₃", "length_ang": 2.435, "bond_order": 0.99, "charge": 0.29, "angle_from_the_leaving_atom": 112}, {"atoms": "Ge2–H8", "group": "H", "length_ang": 1.557, "bond_order": 0.93, "charge": -0.11, "angle_from_the_leaving_atom": 109}, {"atoms": "Ge2–H9", "group": "H", "length_ang": 1.544, "bond_order": 0.97, "charge": -0.07, "angle_from_the_leaving_atom": 111}]}, {"point": "saddle 1", "what": "Between the two ends of its descents, Ge2–F4 forms, Ge2–Ge3 breaks and H13 moves from F4 to Ge3.", "unstable_mode_per_cm": "564i", "that_mode_mostly_changes": ["F4–H13", "Ge3–H13"], "free_energy_at_25_C_kJ_per_mol": {"ωB97M-V": 193.7, "PBE0-D3(BJ)": 193.9, "r²SCAN-D4": 183.1, "LC-ωPBE-D3(BJ)": 195.8, "CCSD(T)": 208.9, "ωB97M-V in C-PCM": 213.7}, "energy_without_thermal_terms_by_ωB97M-V_kJ_per_mol": 169.8, "centre": "Ge2", "centre's_charge": 0.44, "centre's_neighbours": [{"atoms": "Ge2–Ge3", "group": "GeH₄, which leaves", "length_ang": 2.813, "bond_order": 0.35, "charge": 0.52}, {"atoms": "Ge2–Ge1", "group": "GeH₃", "length_ang": 2.43, "bond_order": 0.97, "charge": 0.34, "angle_from_the_leaving_atom": 115}, {"atoms": "Ge2–F4", "group": "F", "length_ang": 2.769, "bond_order": 0.06, "charge": -0.84, "hydrogen_bonds_accepted": 1, "angle_from_the_leaving_atom": 69}, {"atoms": "Ge2–H8", "group": "H", "length_ang": 1.532, "bond_order": 0.97, "charge": -0.05, "angle_from_the_leaving_atom": 109}, {"atoms": "Ge2–H9", "group": "H", "length_ang": 1.542, "bond_order": 0.92, "charge": -0.07, "angle_from_the_leaving_atom": 78}], "other_changing_bonds": [{"atoms": "Ge3–H13", "length_ang": 1.742, "bond_order": 0.47}, {"atoms": "F4–H13", "length_ang": 1.579, "bond_order": 0.09}]}, {"point": "the products' complex", "molecules": "Ge₂H₅F + GeH₄", "free_energy_at_25_C_kJ_per_mol": {"ωB97M-V": -0.4, "PBE0-D3(BJ)": 13.8, "r²SCAN-D4": 3.5, "LC-ωPBE-D3(BJ)": 3.2, "CCSD(T)": 12.7, "ωB97M-V in C-PCM": 7.4}, "energy_without_thermal_terms_by_ωB97M-V_kJ_per_mol": -25.9, "centre": "Ge2", "centre's_charge": 0.75, "centre's_neighbours": [{"atoms": "Ge2–Ge3", "group": "GeH₄, which leaves", "length_ang": 4.034, "bond_order": 0, "charge": 0.39}, {"atoms": "Ge2–Ge1", "group": "GeH₃", "length_ang": 2.438, "bond_order": 0.97, "charge": 0.27}, {"atoms": "Ge2–F4", "group": "F", "length_ang": 1.822, "bond_order": 0.58, "charge": -0.61, "hydrogen_bonds_accepted": 0}, {"atoms": "Ge2–H8", "group": "H", "length_ang": 1.539, "bond_order": 0.94, "charge": -0.09}, {"atoms": "Ge2–H9", "group": "H", "length_ang": 1.538, "bond_order": 0.94, "charge": -0.09}]}], "barrier": {"at_25_C_kJ_per_mol": {"ωB97M-V": 193.7, "PBE0-D3(BJ)": 193.9, "r²SCAN-D4": 183.1, "LC-ωPBE-D3(BJ)": 195.8, "CCSD(T)": 208.9, "ωB97M-V in C-PCM": 213.7}, "range_over_the_methods_kJ_per_mol": 30.6, "that_range_as_percent_of_ωB97M-V's_barrier": 16, "by_ωB97M-V_it_runs": "from the separate reactants to saddle 1", "its_parts_by_ωB97M-V_kJ_per_mol": {"energy_in_a_vacuum": 234.0, "the_continuum": -64.2, "zero_point_energy": -3.9, "thermal_enthalpy": -1.0, "minus_T_times_entropy": 28.8}, "the_same_rise_by_the_structures'_B3LYP-D4_kJ_per_mol": 181.7}, "rates": [{"celsius": 25, "barrier_by_ωB97M-V_kJ_per_mol": 193.7, "log10_of_the_rate_per_second_with_1_mol_per_L_of_etchant": {"ωB97M-V": -21.1, "PBE0-D3(BJ)": -21.2, "r²SCAN-D4": -19.3, "LC-ωPBE-D3(BJ)": -21.5, "CCSD(T)": -23.8, "ωB97M-V in C-PCM": -24.6}, "log10_of_the_dilute_rate_constant_from_the_separate_reactants_by_ωB97M-V_L_per_mol_s": -21.1}, {"celsius": 80, "barrier_by_ωB97M-V_kJ_per_mol": 199.2, "log10_of_the_rate_per_second_with_1_mol_per_L_of_etchant": {"ωB97M-V": -16.6, "PBE0-D3(BJ)": -16.6, "r²SCAN-D4": -15.0, "LC-ωPBE-D3(BJ)": -16.9, "CCSD(T)": -18.8, "ωB97M-V in C-PCM": -19.6}}], "net_reaction": {"about": "That bond's reaction with the neutral reagent, between separate molecules in the continuum with no explicit water, each at 1 mol/L but for water, which is pure. Against eight measured equilibria, ωB97M-V's net reactions are 28 kJ/mol (109%) too favourable for the four in which HF replaces a borate's OH, and 6 (47%) off on average for the rest. Against the NBS tables (Wagman et al., J. Phys. Chem. Ref. Data 11, Suppl. 2, 1982), ωB97M-V in SMD hydrates a lone HF 14 kJ/mol (43%) too weakly, and a water 4 kJ/mol (16%) too strongly, which by itself makes the side with HF too high.", "smiles": "F + [GeH3][GeH2][GeH3] >> [F][GeH2][GeH3] + [GeH4]", "free_energy_at_25_C_kJ_per_mol": {"ωB97M-V": -25.9, "PBE0-D3(BJ)": -11.1, "r²SCAN-D4": -23.6, "LC-ωPBE-D3(BJ)": -20.6, "CCSD(T)": -14.6, "ωB97M-V in C-PCM": -20.6}, "energy_without_thermal_terms_by_ωB97M-V_kJ_per_mol": -13.9}, "starts_in_the_search": 13996, "series": ["Ge–GeH₃, with H or GeH₃ on the centre, in which what changes is the number of GeH₃ groups on the centre", "Ge(GeH₃)–GeH₃, with H or OH on the centre, in which what changes is the number of OH groups on the centre", "Ge(GeH₃)–GeH₃, with H or F on the centre, in which what changes is the number of F groups on the centre", "MH₂ with two M′H₃ groups, one of which leaves, in which what changes is the elements M and M′", "GeH₂(GeH₃)–GeH₃ with each etchant"], "structures_ang": {"the separate cluster": ["Ge 0.078 -1.775 1.013", "Ge -0.942 0.286 0.205", "Ge 0.616 1.564 -1.163", "H 1.325 -1.458 1.865", "H -0.905 -2.591 1.881", "H 0.518 -2.656 -0.175", "H -2.202 -0.053 -0.624", "H -1.400 1.145 1.406", "H -0.028 2.865 -1.689", "H 1.074 0.728 -2.376", "H 1.867 1.945 -0.344"], "the reactants' complex": ["Ge -0.200 0.273 -2.356", "Ge 0.462 0.726 -0.057", "Ge 0.774 -1.321 1.227", "F -2.081 0.903 2.696", "H 0.893 -0.554 -3.063", "H -1.513 -0.535 -2.374", "H -0.415 1.580 -3.147", "H -0.658 1.579 0.608", "H 1.733 1.601 -0.005", "H 1.142 -1.009 2.692", "H 1.904 -2.168 0.607", "H -0.524 -2.153 1.214", "H -1.519 1.076 1.959"], "saddle 1": ["Ge -0.065 1.981 -1.174", "Ge 0.680 -0.300 -0.796", "Ge 0.012 -1.355 1.725", "F -2.062 -0.537 -0.490", "H -1.098 1.983 -2.310", "H 1.154 2.842 -1.553", "H -0.687 2.494 0.133", "H 0.456 -1.379 -1.860", "H 2.072 -0.468 -0.153", "H 0.728 -0.222 2.461", "H 0.872 -2.600 1.505", "H -1.383 -1.662 2.276", "H -0.679 -0.776 0.234"], "the products' complex": ["Ge -0.540 1.638 -0.883", "Ge -0.201 1.084 1.467", "Ge 0.596 -2.307 -0.568", "F -0.197 2.689 2.330", "H 0.798 2.057 -1.514", "H -1.105 0.416 -1.625", "H -1.541 2.806 -0.965", "H -1.352 0.339 2.165", "H 1.170 0.500 1.851", "H 1.588 -1.198 -0.958", "H 1.369 -3.557 -0.111", "H -0.290 -2.656 -1.776", "H -0.294 -1.810 0.586"]}, "run_times": ["search by a learned potential (OrbMol-v2) plus a model of solvation, 2 runs (11 to 13 atoms): 83 to 908 s each on 16 vCPUs (AMD EPYC).", "convergence of saddles, with the descents to their ends, by B3LYP-D4 in C-PCM water, in PySCF (13 atoms): 379 s on 4 vCPUs (Intel Xeon).", "relaxation of the lowest candidates by B3LYP-D4 in C-PCM water, in PySCF, 6 runs (2 to 13 atoms): 12 to 200 s each on 4 vCPUs (AMD EPYC).", "vibrations by B3LYP-D4 in C-PCM water, in PySCF, 3 runs (13 atoms): 132 to 157 s each on 16 vCPUs (AMD EPYC).", "vibrations by B3LYP-D4 in C-PCM water, in PySCF, 4 runs (2 to 11 atoms): 7 to 227 s each on 4 vCPUs (AMD EPYC).", "search by a learned potential (OrbMol-v2) plus a model of solvation, 3 runs (2 to 8 atoms): 11 to 151 s each on 4 vCPUs (AMD EPYC).", "def2-TZVPD single points in PySCF, in four functionals in SMD water, and in ωB97M-V also in C-PCM and a vacuum, 7 runs (2 to 13 atoms): 11 to 252 s each on 4 vCPUs (AMD EPYC, Intel Xeon)."]}